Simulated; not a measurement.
{"formula": "BaZrO3", "space_group": "Pm-3m", "property": "the gap and the moments in a hybrid functional", "method": {"name": "a hybrid functional, starting from the crystal as relaxed in r²SCAN", "program": "dft", "settings": {"hybrid": "B3LYP"}, "run_in": "B3LYP", "as_run": ["The DFT code calculated the crystal as relaxed in r²SCAN, with no atom moved, in B3LYP, which has 20% exact exchange at every range, with parameters fitted to molecules."], "in_general": "Bands and any moments are made self-consistent in the hybrid from the ground state's magnetic order, with atoms held and without spin–orbit coupling. The less a crystal screens, the more exact exchange it needs. In our tests against 125 nonmagnetic solids' measured gaps, HSE06 was mostly nearer where PBE0 gave under 5 eV, which averaged 0.5 too wide. PBE0 was nearer above. Beyond 6.5 eV both fell short. The DFT code gives the levels and the moments, and our own scripts find the band edges among them."}, "notes": ["The DFT code calculated the crystal as relaxed in r²SCAN, with no atom moved, in B3LYP, which has 20% exact exchange at every range, with parameters fitted to molecules."], "values": {"band_gap_by_B3LYP_in_eV": 5.08}, "structure": {"cell": {"a": 4.205}, "sites": [["Ba", "1a", 0, 0, 0], ["Zr", "1b", 0.5, 0.5, 0.5], ["O", "3c", 0, 0.5, 0.5]], "relaxed_in": "r²SCAN", "starting_structure": "a measured one from the Crystallography Open Database"}, "notes_on_the_results": {"notes": ["Band gap (B3LYP): 5.08 eV, indirect, from R to Γ. The least direct gap is 5.34 eV, at Γ. r²SCAN's own gap is 3.73 eV, and its least direct gap is 3.96 eV."]}, "run_times": {"this_calculation": ["B3LYP single point with band energies (5 atoms, 5×5×5 k-mesh, bands at 3 k-points): 10 s on 16 vCPUs (AMD EPYC)."]}}